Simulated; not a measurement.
{"formula": "Ba3LaSn2O9", "space_group": "P-3m1", "property": "band gap", "method": {"name": "HSE06, without phonons or spin–orbit coupling", "program": "dft", "known_error": "In our tests HSE06 and r²SCAN disagreed on which magnets are half-metals, as on Co₂MnSi and Co₂FeSi, and we have no test of one spin's gap against measurement."}, "notes": ["HSE06 exaggerates a metal's splitting of the spins, and can make a half-metal of one that really has no such gap, or no moments.", "The calculation keeps the crystal's symmetry, so it could miss a gap that needs orbitals or charges to order, or atoms to pair.", "The remaining notes are on the crystal's structure and ground state.", "r²SCAN can give a metal moments that are too large, or that the real one lacks, and can choose the wrong order."], "caution": "The crystal's structure or ground state is in some doubt; see the notes after the results.", "values": {"band_gap_eV": 0.0, "gap_of_one_spin_eV": 4.56, "sizes_of_the_largest_moments_within_atomic_spheres_μB": {"O": 0.14}}, "structure": {"cell": {"a": 6.044, "c": 7.544}, "sites": [["Ba", "1a", 0, 0, 0], ["Ba", "2d", "1/3", "2/3", 0.3191], ["La", "1b", 0, 0, 0.5], ["Sn", "2d", "1/3", "2/3", 0.8436], ["O", "3e", 0.5, 0, 0], ["O", "6i", 0.1751, 0.8249, 0.6892]], "relaxed_in": "r²SCAN", "starting_structure": "a calculated one from the Alexandria database"}, "ground_state": {"method": "r²SCAN", "program": "dft", "energy_above_hull_meV_per_atom": 93, "band_gap_eV": 0.0, "band_gap_with_spin_orbit_eV": 0.0, "magnetic_order": "ferromagnetic", "kind_of_order_is_decided_in_this_method": false}, "notes_on_the_results": {"notes": ["It is a half-metal in HSE06: the majority spin has a gap of 4.56 eV, with the Fermi level about 0.3 eV above the gap's lower edge.", "In r²SCAN it is a half-metal too.", "The remaining notes are on the crystal's structure and ground state.", "The magnetic order is undecided, since a rougher run with opposed spins, which are slight within the atomic spheres, ended near or below parallel spins and wasn't followed up.", "The ground state's Fermi level lies about 0.1 eV below a gap of about 3.4 eV, with 1 hole between them for every 15 atoms. The crystal's carriers and moments are those of holes in its anions' p bands. A functional without exact exchange spreads such holes too far, and so can a hybrid on the same symmetric structure. A real crystal would probably trap them, on single anions or in bonds between two, and not be a magnetic metal."]}, "run_times": {"this_property": ["HSE06 single point with band energies (15 atoms, 100 k-points, bands at 7 k-points, spin-polarised): 65 s on 16 vCPUs (AMD EPYC)."]}}